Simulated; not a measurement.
{"step": "SiH2F2* → SiH2F* + F*", "face": "δ-Ni₂Si(100)", "about": "Part of a network of reactions for the thermal atomic layer deposition of Ni2Si on itself. The slab was cut from the crystal at rev-vdW-DF2's lattice (a = 5.016, b = 3.715, c = 7.040 Å), and is 6.9 Å thick, with its lowest 44% of atoms held and Ni outermost. In rev-vdW-DF2 it had the lowest surface energy, by only 1 to 3%, of 57 endings of 9 low-index faces that aren't polar, each in its smallest cell, at chemical potentials midway between those of the film's equilibria with its two neighbouring solids. In rev-vdW-DF2's tests of this slab with Cl, CO and an adatom, a finer k-mesh than the energies' moved an energy of adsorption by up to 0.007 eV (0.5%), a wider cell (where the site was the same) by 0.009 eV (0.7%), and more held layers by 0.07 eV (5.0%), where the percentages are of those energies' mean size. The film is taken to be this form of the crystal, though it may grow in another, or be amorphous.", "method": "Plane-wave PAW DFT in our DFT code. rev-vdW-DF2 made the structures and vibrations, from starts that learned potentials proposed, and r²SCAN+rVV10, optB88-vdW and RPBE are single points on those structures. optB88-vdW is close kin to rev-vdW-DF2, so their agreement shows little, and RPBE has no dispersion, so it binds large fragments too weakly. A star marks what is adsorbed. Each fragment is alone in its cell on a clean face, where a film that grows is crowded and rough. Energies are electronic, with no zero-point energy unless they say so. The slab is Ni48Si24, with its lowest 32 atoms held, in a cell of 1.05 nm² by 22.5 Å, with a dipole correction. Its k-mesh is 2×2 shifted for structures and 3×3 for energies, which are extrapolated from a Gaussian smearing of 0.2 eV. Each energy had a search for lower electronic states. rev-vdW-DF2's also tested for a magnet, and the other methods have spin only where it found one. Wavenumbers are with the slab held still, so by the reduced mass the stretch of a bond to one of its atoms is too low, by up to about half where that atom is much the lighter. Reactants and products are each at their lowest found, and apart, from runs that aren't among those timed here. For a metal complex that any cycle doses, a whole silane, H2, O2, O3 and N2O, that is only among the forms in which it lands from the gas. Free molecules and solids were relaxed in rev-vdW-DF2 too, in cells and meshes of their own, and each method has one cutoff for them and the slab. Atoms count as bonded within 1.22 times the sum of their covalent radii plus 0.1 Å, and hollows of different stacking aren't told apart.", "search": "The learned potential PET-MAD began 18 scans and 40 guesses with the bonds half made, and refined the lowest, which it also tried at 24 other places. Another learned potential climbed from 32 copies of the lowest tops. DFT tried 1 of the lowest paths, and a lower one may exist. Moves between sites and conformers are taken to be faster than the step. One calculator jumped between all these structures, which is the likely cause of any warning on its trajectory's energy.", "known_errors": ["Against 15 barriers of small molecules on Ru, Rh, Ir and NiAl, derived from measurements (three are those of functionals that match molecular beams, one of them RPBE), the mean absolute error was 0.41 eV (46% of the mean size) in rev-vdW-DF2, 0.50 (55%) in r²SCAN+rVV10, 0.35 (39%) in optB88-vdW and 0.16 (18%) in RPBE. On average rev-vdW-DF2 put the 7 from the gas 0.56 eV (77%) too low, the 5 splittings on the surface 0.29 eV (31%) too low and the 3 recombinations 0.28 eV (22%) too high. In rev-vdW-DF2, 29 differences between them of over 0.2 eV (0.87 on average) were 58% off, and 86% had the right sign. So rev-vdW-DF2 missed our pass mark (0.2 eV and 25%, with differences under 50% off and 85% right in sign). RPBE met it. Trends between faces are barely tested. No measured case had a halogen, a precursor or a large ligand, or was on Mo or a silicide.", "A random 162 steps were searched again on PET-MAD alone, about three times as hard and from another seed. In rev-vdW-DF2 its top was over 0.1 eV lower (about 14% of a typical barrier) in 24, and that much higher in 11. Only 10 of the lower ones were converged saddles that lead to the products, and those were at most 0.5 eV lower.", "As a test of the program alone, VASP made r²SCAN+rVV10 single points on the same structures for 1099 steps of smaller fragments without spin. Its barriers differed from our DFT code's by a mean 0.004 eV (0.6% of their mean size), and by at most 0.03."], "outcome": "The top is a saddle that was converged on DFT's forces, with a negative curvature along its mode. DFT relaxations from its two sides gave the structures before and after it. Those could stop at 0.05 eV/Å, so either may be a shelf and no true minimum.", "top_above_the_reactants_eV": {"rev-vdW-DF2": 0.96, "r²SCAN+rVV10": 1.01, "optB88-vdW": 1.03, "RPBE": 1.11, "range": "0.15 eV, 15% of their mean size (0.07 eV without RPBE)"}, "top_above_the_free_molecule_eV": {"rev-vdW-DF2": -0.81, "r²SCAN+rVV10": -1.11, "optB88-vdW": -0.6, "RPBE": -0.03, "range": "1.08 eV, 169% of their mean size (0.51 eV without RPBE)", "signs": "too near zero to tell"}, "reaction_energy_eV": {"rev-vdW-DF2": 0.42, "r²SCAN+rVV10": 0.41, "optB88-vdW": 0.48, "RPBE": 0.5, "range": "0.09 eV, 20% of their mean size (0.07 eV without RPBE)", "signs": "agree"}, "rates": {"about": "By transition-state theory, at kT/h over the highest in free energy of the top and the two sides, with no tunnelling, diffusion or count of equivalent paths. Where two fragments meet, a constant is per site, and is to be multiplied by both coverages. The adsorbate's atoms vibrate harmonically on a rigid slab, with imaginary modes and those under 50 cm⁻¹ raised to that, which understates the entropy of what is loosely bound.", "°C": [200, 300, 400], "forward": {"rev-vdW-DF2_zero_point_change_to_the_top_eV": -0.04, "rev-vdW-DF2_prefactor_over_the_top_at_300_°C_per_s": "1.9e+12", "log10_rate_constant_per_s": {"rev-vdW-DF2": [2.4, 4.1, 5.4], "r²SCAN+rVV10": [1.8, 3.7, 5.0], "optB88-vdW": [1.7, 3.6, 4.9], "RPBE": [0.8, 2.8, 4.2], "range": [1.6, 1.3, 1.2], "range_without_RPBE": [0.7, 0.5, 0.5]}}, "backward": {"rev-vdW-DF2_zero_point_change_to_the_top_eV": -0.02, "rev-vdW-DF2_prefactor_over_the_top_at_300_°C_per_s": "2.5e+12", "log10_rate_constant_per_s": {"rev-vdW-DF2": [6.8, 7.8, 8.5], "r²SCAN+rVV10": [6.1, 7.2, 8.0], "optB88-vdW": [6.7, 7.7, 8.5], "RPBE": [6.0, 7.1, 7.9], "range": [0.8, 0.7, 0.6], "range_without_RPBE": [0.7, 0.6, 0.5]}}, "from_the_gas": {"about": "Of an ideal gas that is trapped at every collision, and then either leaves or takes this step, on 15 sites a nm².", "collisions_per_site_and_s_at_10_Pa": [9800.0, 8900.0, 8200.0], "log10_chance_per_collision": {"rev-vdW-DF2": [0.0, 0.0, 0.0], "r²SCAN+rVV10": [0.0, 0.0, 0.0], "optB88-vdW": [0.0, 0.0, -0.2], "RPBE": [-4.0, -4.0, -4.0], "range": [4.0, 4.0, 4.0], "range_without_RPBE": [0.0, 0.0, 0.2]}}}, "in_rev-vdW-DF2": {"apart": {"SiH2F2*": "Si to 2 Ni; H to 1 Ni (×2)", "F*": "F to 1 Si", "SiH2F*": "Si to 3 Ni and 1 Si; H to 1 Ni (×2)"}, "along_the_path": {"before": {"eV_against_the_top_on_the_structures_mesh": -0.97, "parting_Si2–F5_Å": 1.61, "bonded": "Si to 2 Ni; H to 1 Ni (×2)"}, "top": {"eV_against_the_top_on_the_structures_mesh": 0.0, "parting_Si2–F5_Å": 2.02, "bonded": "Si to 3 Ni; H to 1 Ni (×2); F to 1 Si"}, "after": {"eV_against_the_top_on_the_structures_mesh": -0.49, "parting_Si2–F5_Å": 3.08, "bonded": "Si to 3 Ni and 1 Si; H to 1 Ni (×2); F to 1 Si"}}, "at_the_top": {"bonds_to_the_slab_Å": {"Si2–Ni(s)": [2.22, 2.27, 2.7], "H3–Ni(s)": [1.55], "H4–Ni(s)": [1.6], "F5–Si(s)": [1.83]}, "own_bonds_Å": {"F1–Si2": 1.61, "Si2–H3": 1.81, "Si2–H4": 1.67, "Si2–F5": 2.02}, "bader_charge_e": -0.49, "bader_charges_e": {"F1": -0.84, "Si2": 2.05, "H3": -0.33, "H4": -0.48, "F5": -0.88}, "work_function_eV": {"clean": 4.95, "with_it": 5.33}, "d_band_centre_of_the_bonded_atoms_when_clean_eV": -1.52, "largest_move_of_a_slab_atom_Å": 0.42, "wavenumbers_cm-1": "145i 89 150 180 206 265 294 428 477 536 786 848 1177 1575 1693", "structure_Å": "F1 0.00 0.00 2.80; Si2 0.51 0.18 1.29; H3 0.38 1.98 1.49; H4 2.15 -0.05 1.57; F5 0.14 -1.80 1.14; Ni(s) 0.28 -0.01 -1.39; Ni(s) -0.28 1.88 0.09; Ni(s) 2.31 -0.37 0.01; Si(s) 0.70 -2.15 -0.56"}}, "doubts": ["Some of these results are doubtful; see the notes after them."], "notes_on_the_results": {"doubts": ["On PET-MAD the molecule broke as it landed in 31 of 112 tries, so it probably also has a faster way to split than this one."]}, "run_times": ["a search for a fragment's poses with the learned potential PET-MAD (77 atoms): 1,851 s on 16 vCPUs (Intel Xeon).", "a search for a step's saddles with the learned potential PET-MAD (77 atoms): 825 s on 16 vCPUs (AMD EPYC).", "rev-vdW-DF2 search for a saddle and its ends in our DFT code, with the learned potential PET-MAD choosing the steps (77 atoms): 301 s on 16 vCPUs (AMD EPYC).", "rev-vdW-DF2 relaxation of a slab in our DFT code (72 atoms): 23 s on 16 vCPUs (AMD EPYC).", "rev-vdW-DF2 single point on a slab in our DFT code, with a search for lower electronic states, 3 runs (72 to 77 atoms): 21 to 609 s each on 16 vCPUs (AMD EPYC, Intel Xeon).", "r²SCAN+rVV10 single point on a slab in our DFT code, with a search for lower electronic states, 2 runs (72 to 77 atoms): 89 to 111 s each on 16 vCPUs (AMD EPYC).", "optB88-vdW single point on a slab in our DFT code, with a search for lower electronic states, 2 runs (72 to 77 atoms): 32 to 72 s each on 16 vCPUs (AMD EPYC, Intel Xeon).", "RPBE single point on a slab in our DFT code, with a search for lower electronic states, 2 runs (72 to 77 atoms): 26 to 85 s each on 16 vCPUs (AMD EPYC, Intel Xeon).", "searches for saddles and their ends with a learned potential, and not DFT (77 atoms): 18 s on one shared H100.", "rev-vdW-DF2 force constants of an adsorbate by finite differences in our DFT code (77 atoms): 563 s on 16 vCPUs (Intel Xeon)."]}